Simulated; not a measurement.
{"formula": "SrCr3Ti4O12", "space_group": "Im-3", "property": "magnetic ordering temperature, exchange couplings and magnons", "method": {"name": "r²SCAN+U (U = 1 eV on Cr and 1.4 eV on Ti) fit to collinear orders' energies, with a classical Monte Carlo", "program": "The DFT code and UppASD 6.0.2", "known_error": "On oxides and fluorides with a U it was mostly too low, and came within a quarter of the measured ordering temperature for 7 of 9 in our first test but only 1 of 11 in a second, where it gave 0.1 to 2 times the measured one, and it was far too high for a ferromagnetic iodide."}, "notes": ["The couplings are from the energies of collinear orders, with the relaxed crystal held. 12 runs were made, in cells of up to 40 atoms. The k-meshes have 48 to 125 points.", "The magnons are from linear spin-wave theory without anisotropy.", "The Curie–Weiss temperature is much rougher than an ordering temperature, and can have the wrong sign where couplings compete.", "A coupling's neighbours are the number of such pairs that an atom of its first site has, on average.", "With the same couplings, quantum spins S would have mean-field and Curie–Weiss temperatures (S + 1)/S times as large as these classical ones.", "With a U the couplings and magnons may still be too strong. Classical spins order too low, which can hide that in the temperature.", "The remaining notes are on the crystal's structure and ground state.", "In our tests on oxides, the gap in r²SCAN with a U missed measured ones by 0.5 eV on average, and was about as often too wide as too narrow.", "r²SCAN+U can choose the wrong magnetic order, or give one to a crystal that really has none."], "caution": "The crystal's structure or ground state is in some doubt; see the notes after the results.", "structure": {"cell": {"a": 7.511}, "sites": [["Sr", "2a", 0, 0, 0], ["Cr", "6b", 0, 0.5, 0.5], ["Ti", "8c", 0.25, 0.25, 0.25], ["O", "24g", 0, 0.1855, 0.3004]], "relaxed_in": "r²SCAN+U (U = 1 eV on Cr and 1.4 eV on Ti)", "starting_structure": "a calculated one from the Open Quantum Materials Database"}, "values": {"neel_temperature_K": 24, "mean_field_temperature_K": 29, "curie_weiss_temperature_K": 14, "model_keeps_the_order": true, "magnon_bandwidth_meV": 5.6, "fastest_magnon_speed_km_per_s": 0.86, "mean_spins_with_what_they_induce_μB": {"Cr": 4.0}, "chief_couplings": [{"pair": "Cr–Cr", "distance_Å": 3.76, "neighbours": 4, "spins": "opposed", "J_meV": -0.28}, {"pair": "Cr–Cr", "distance_Å": 5.31, "neighbours": 8, "spins": "parallel", "J_meV": 0.78}, {"pair": "Cr–Cr", "distance_Å": 6.51, "neighbours": 8, "spins": "opposed", "J_meV": -0.1}, {"pair": "Cr–Cr", "distance_Å": 7.51, "neighbours": 2, "spins": "parallel", "J_meV": -0.16}, {"pair": "Cr–Cr", "distance_Å": 7.51, "neighbours": 2, "spins": "parallel", "J_meV": -0.12}]}, "ground_state": {"method": "r²SCAN+U", "program": "dft", "energy_above_hull_meV_per_atom": 38, "magnetic_order": "antiferromagnetic"}, "notes_on_the_results": {"notes": ["They are fitted to E = −Σ J e·e over pairs of unit vectors, so a positive J favours parallel spins. There are 6 couplings, out to 7.5 Å, which take in those of longer bonds. Of the couplings, 1 is too small to tell from none, and taken as none. The fit misses the energies by 0.04 meV per spin, where those energies span 5.4 meV per spin.", "All of one atom's couplings add up to: Cr +7.62 meV. In such a sum each counts as positive where it favours this order. In the model, parallel spins lie 2.0 meV per spin above this order, with the structure held.", "In the model this order is stable against every small turn, so no spiral, canting or other order lies lower.", "The remaining notes are on the crystal's structure and ground state.", "The lowest calculated mixture of competing phases rests on the fitted energy of Cr, with which that metal's compounds are usually off by 0.1 eV for each of its atoms, and seldom by over 0.3. Alloys and other metal-rich compounds of Cr are left out in r²SCAN+U, and one of them might lower the mixture."]}, "run_times": {"this_property": ["r²SCAN+U single point, 11 runs (spin-polarised): from 11 s (20 atoms, 5×5×5 k-mesh) to 47 s (40 atoms, 48 k-points) on 16 vCPUs (AMD EPYC), summing to 4.5 min.", "r²SCAN+U single point (20 atoms, 5×5×5 k-mesh, spin-polarised): 14 s on 4 vCPUs (AMD EPYC).", "UppASD, classical Heisenberg Monte Carlo temperature scan with the model's ground state and spin waves (6 spins and 72 couplings per cell, supercells of some thousands of spins): 16 s on 16 vCPUs (Intel Xeon).", "Together these used 77 vCPU-minutes."]}}